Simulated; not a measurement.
{"formula": "Ca3Ru4Sn4", "space_group": "I-43m", "property": "orbital make-up of the electronic states", "method": {"name": "r²SCAN, with Löwdin's projections of the states", "program": "our DFT code", "known_error": "In our tests on 61 crystals, our DFT code and VASP agreed within 0.05 eV on a centre and 1 point on a share nine times in ten, but another choice of orbitals often changes a share by 10 to 60% of itself, and typically moves a centre by 0.1 eV, or by 0.3 for an early metal's d and 0.7 for a metal's p."}, "notes": ["Our DFT code projects the states on free atoms' orbitals, made orthogonal by Löwdin's method, and our own script averages over energy, so counts and shares are approximate.", "A shell's centre is the mean energy of the middle 80% of its filled states, over all its element's atoms, and its marks are the means around their 10% and 90% points. Its count includes its share of the bonds, so a formally empty shell has one too.", "Energies are from the Fermi level, and states are counted down to −12 eV, or −17 for Sn 5s and Sn 5p. A shell may have gaps between its marks, so its centre is a mean and needn't be a level. Weight in a distant band can pull a mark far out, and the centre too.", "Densities of states are of both spins, and are converged to about 5%, except beside narrow peaks and in dips. Those at the Fermi level are averaged over about 0.1 eV, so beside a steep edge they take in its tail.", "The rest of the states lies in shells that aren't named, such as most elements' outer s, or in no orbital, as between the atoms. Most metals' empty p shells aren't projected on, so their neighbours' counts and shares take in part of that weight.", "The empty d shell of Ca is projected on for the shares, and not for the counts.", "The d shell of Ca is wide enough to take in part of the neighbours' states, so its weight at the Fermi level can be too high.", "These states are calculated without spin–orbit coupling, which would split Sn 5p."], "values": {"filled_shells": {"Ru 4d": {"electrons_per_atom": 7.6, "centre_eV": -2.18, "lower_mark_eV": -4.3, "upper_mark_eV": -0.6}, "Sn 5s": {"electrons_per_atom": 1.5, "centre_eV": -7.77, "lower_mark_eV": -8.7, "upper_mark_eV": -4.5}, "Sn 5p": {"electrons_per_atom": 3.1, "centre_eV": -2.72, "lower_mark_eV": -4.4, "upper_mark_eV": -0.8}}, "states_at_the_fermi_level_per_eV_per_atom": 0.66, "mean_states_per_eV_per_atom_in_ranges_from_the_fermi_level": {"−1.5 to 0 eV": 0.89, "−0.3 to 0 eV": 0.62, "0 to 0.3 eV": 0.63, "0 to 1.5 eV": 0.39}, "shares_at_the_fermi_level_percent": {"Ru 4d": 60, "Sn 5p": 19, "Ca 3d": 11, "Sn 5s": 2, "the rest": 8}, "states_at_the_fermi_level_per_eV_per_atom_of_its_element": {"Ca 3d": 0.27, "Ru 4d": 1.09, "Sn 5s": 0.043, "Sn 5p": 0.34}}, "structure": {"cell": {"a": 7.99}, "sites": [["Ca", "6b", 0, 0.5, 0.5], ["Ru", "8c", 0.1197, 0.1197, 0.1197], ["Sn", "8c", 0.3039, 0.3039, 0.3039]], "relaxed_in": "r²SCAN", "starting_structure": "a calculated one from the Alexandria database"}, "ground_state": {"method": "r²SCAN", "program": "our DFT code", "energy_above_hull_meV_per_atom": 73, "magnetic_order": "none"}, "notes_on_the_results": {"notes": ["Within 1.5 eV of the Fermi level the density of states, per eV and atom and averaged over about 0.1 eV, is highest (1.45) at −1.00 eV. It stays above half of that from −1.93 to −0.73 eV, which reaches beyond those 1.5 eV. Within 1.5 eV of the Fermi level it is lowest (0.043) at +1.25 eV."]}, "run_times": {"this_property": ["Our DFT code, r²SCAN single point with density of states, 2 runs (11 atoms, 7×7×7 k-mesh, 12×12×12 k-mesh for the density of states): 24 to 25 s each on 16 vCPUs (AMD EPYC).", "Of these, the runs added for the analysis of the shells (methods run: r²SCAN) used 6.4 vCPU-minutes.", "Of these, the runs added for the analysis of the Fermi level (methods run: r²SCAN) used 6.7 vCPU-minutes.", "A calculation may also rest on runs that weren't added for it."]}}